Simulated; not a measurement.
{"formula": "CuIn3P2Te2", "space_group": "P-4m2", "property": "point defect", "of": {"defect": "N on Te's site"}, "method": {"name": "HSE06 supercell at one k-point, with the atoms held where r²SCAN+rVV10 left them after a search in PBEsol, and corrected for its size", "program": "VASP 6.6.1, with our DFT code for the band gap and the permittivities, our DFT code for the step to the valence-band top, and pydefect 0.10.1 for the correction", "known_error": "Only two deep acceptors' levels were checked, which were 0.06 and 0.13 eV deeper than measured; it binds localised holes less deeply than our study in r²SCAN, by up to 2 eV in the widest gaps. Any check of this hybrid's levels against measurement, here or in the notes, used r²SCAN's step from the supercell's highest filled level to the valence-band top. None was repeated with the hybrid's own step, which is used here. That step is calculated in our DFT code, and is taken to be the same in VASP."}, "notes": ["Charges from +1 to −1 were calculated, in a supercell of 48 atoms whose images lie 9.5 Å apart. There, at one mean-value k-point, away from Γ, VASP relaxed nine defect structures with PBEsol, and then, with r²SCAN+rVV10, the best at each charge that the defect held. A relaxation stops, often at its first step in the second functional, once it is predicted to gain under 4 meV more in the first or 8 meV in the second, and that gain is counted. One that runs out of steps may have up to 50 meV left. The size correction (after Kumagai and Oba) uses a static permittivity of 12.0 to 12.2 by axis, from our DFT code's perturbation theory with r²SCAN. That functional gives this crystal a direct gap of only 0.32 eV, so the permittivity is a rough one, from a coarse k-mesh that avoids the points of high symmetry.", "Only the nearest neighbours are listed, so longer bonds may be left out.", "The remaining notes are on the crystal's structure and ground state.", "The ground state's two gaps alone don't show whether spin–orbit coupling has inverted the bands.", "r²SCAN+rVV10 puts Cu's and Ag's filled d levels too high, so such a compound's gap is typically 0.6 to 1.1 eV too narrow, and can close.", "With spin–orbit coupling a gap in r²SCAN+rVV10 is usually too narrow, unless the bands are inverted, so it needn't be nearer the real one than the gap without."], "caution": "Some of these results are doubtful; see the notes after them.", "structure": {"cell": {"a": 4.262, "c": 12.137}, "sites": [["Cu", "1a", 0, 0, 0], ["In", "1d", 0, 0, 0.5], ["In", "2f", 0.5, 0.5, 0.2639], ["P", "2g", 0, 0.5, 0.3817], ["Te", "2g", 0, 0.5, 0.8845]], "relaxed_in": "r²SCAN+rVV10", "starting_structure": "a calculated one, made by putting other elements into a structure from the Materials Project or the Crystallography Open Database and relaxing it with the learned potential PET-OMat"}, "values": {"host_band_gap_eV": 0.8, "stable_charges": [0, -1], "further_charges_may_be_stable": true, "transition_levels": [{"charges": "0/-1", "above_valence_band_eV": null, "below_conduction_band_eV": null}]}, "ground_state": {"method": "r²SCAN+rVV10", "program": "our DFT code", "energy_above_hull_meV_per_atom": 12, "magnetic_order": "none"}, "notes_on_the_results": {"notes": ["VASP then ran HSE06 on three of the defect's structures and on the perfect cell, with the atoms held. Those are the states that were stable in r²SCAN or might become so, and the hybrid hasn't tested any other charge. The valence-band top is the perfect cell's highest level, moved by HSE06's own step from its k-point to the true top, and the gap of 0.8 eV is HSE06's by our DFT code. These values leave out spin–orbit coupling, which narrows the ground state's gap by 0.12 eV. The step from the perfect cell's highest filled level to the valence-band top is 0.20 eV, by two HSE06 runs in our DFT code on r²SCAN+rVV10's structures: the perfect supercell at its one k-point, and the crystal's own cell on a k-mesh. Having only one k-point shifts that level, usually downwards through the exact exchange, and counting the step from it cancels that error.", "As the Fermi level rises through the gap, the defect's charge goes from 0 to −1. (0/−1) isn't settled: at a charge of 0, the study in r²SCAN, with self-interaction taken out, traps its hole, and the hybrid binds it less than that study does, and by under 0.6 eV if at all, on a structure from that study. It isn't known whether the defect can turn positive.", "Counting from the valence-band top, the study from r²SCAN+rVV10's energies, in the same gap, has (0/−1) at 0.33 eV. That study's energy at a charge of 0 isn't plain r²SCAN's, whose self-interaction tends to spread a carrier. The trapped hole's energy is taken from its orbital, as calculated in the same structure without that carrier.", "At a charge of −1, it has 2 Cu at 1.95 Å and 2 In at 2.16 Å, where Te had 2 Cu at 2.55 Å and 2 In at 2.79 Å, and lies 0.3 Å off the site, and 2 Cu atoms have moved 0.8 Å towards the defect's site.", "At a charge of −1, HSE06 leaves a force of 0.8 eV/Å, net of any in the perfect cell, on an atom, so that state might gain up to some tenths of an eV by relaxing. With self-interaction taken out, the study in r²SCAN traps a hole 0.33 eV from the valence-band top, at a charge of 0. Methods can differ by half an eV or more on such a carrier, even on one structure.", "At a charge of +1 at least one starting structure didn't settle, or rearranged the whole cell, and is left out.", "These further numbers aren't settled. A state at a charge of 0 isn't counted, since a carrier is bound less than in r²SCAN with its self-interaction taken out. If it is counted, then by HSE06's own states, at 0 and −1, (0/−1) lies 0.22 eV above the valence-band top.", "No starting structure put a second hole into the first one's distortion, so a state with two may lie lower than any here, which would deepen its level or add one."]}, "run_times": {"this_property": ["Our DFT code, r²SCAN single point, 2 runs (8 atoms): 10 s (50 k-points) and 14 s (243 k-points) on 4 vCPUs (AMD EPYC).", "Our DFT code, r²SCAN single point with band energies, 4 runs (8 atoms): from 10 s (147 k-points, bands at 4 k-points) to 25 s (100 k-points, bands at 78 k-points) on 4 vCPUs (AMD EPYC), summing to 58 s.", "Our DFT code, HSE06 single point with band energies (8 atoms, 147 k-points, bands at 3 k-points): 2.2 min on 16 vCPUs (AMD EPYC).", "Our DFT code, HSE06 single point (8 atoms, 147 k-points): 69 s on 16 vCPUs (AMD EPYC).", "Our DFT code, r²SCAN DFPT permittivity and Born charges with their ground state (8 atoms, 36 k-points): 4.1 min on 4 vCPUs (AMD EPYC).", "Our DFT code, r²SCAN DFPT Γ-point phonons with their ground state (8 atoms, 36 k-points): 12 min on 4 vCPUs (AMD EPYC).", "pydefect, finite-size charge corrections, 14 runs: 2 to 3 s each on 4 vCPUs (AMD EPYC), summing to 34 s.", "Our DFT code, HSE06 single point of the perfect supercell for the step to the valence-band top (48 atoms, 1 k-point): 31 s on 16 vCPUs (Intel Xeon).", "Our DFT code, HSE06 single point with band edges for the step to the valence-band top (8 atoms, 72 k-points): 11 s on 16 vCPUs (Intel Xeon).", "Its runs, timed or not, include those on the perfect crystal, and the semilocal search for the defect's structures."]}}